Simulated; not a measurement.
{"series": "The ions of TaClₙ(NEtMe), in the gas", "what_changes": "the number of Cl ligands, n", "about": "These values are gathered from the members' own records, and the series may have further members that aren't given here. A pair of members is compared in the methods that have both. The methods disagree on it if two put it in opposite orders, each by more than any stated margin, and it's otherwise too close to tell if one is within that margin. Signs are counted likewise. A percentage is null where the mean size is within the margin. Agreement between methods doesn't show that they're right.", "quantities": [{"quantity": "the vertical ionisation energy, in eV", "methods_and_checks": ["Single points in PySCF, in a triple-zeta basis with diffuse functions (quadruple zeta for CCSD(T)), on ωB97X-D3(BJ) structures, with a shared spin–orbit shift and, unless the value is vertical, zero-point energy. A member may never have been made. The check that follows covers only the members that are marked as within it. On 24 measured vertical ionisation energies of transition metals' compounds (d⁰ and d¹⁰ halides and oxides, metallocenes and two carbonyls), ωB97M-V is off by a mean of 0.22 eV (2.3%), which passes the limit of 5% that was set beforehand, as do its trends."], "members": [{"member": "Ta(NEtMe)", "note": "The lowest state of Ta(NEtMe)⁺ at the neutral's structure differs from the neutral's by more than one electron's orbital, so a spectrum's first strong band may be another's. In the reference determinant of B2GP-PLYP-D3(BJ), Ta(NEtMe) is a mixture of spins (⟨S²⟩ is 2.19, against 2.00 for a pure triplet), which makes B2GP-PLYP-D3(BJ) less sure.", "ωB97M-V": 6.68, "PBE0-D3(BJ)": 6.37, "r²SCAN-D4": 6.39, "B2GP-PLYP-D3(BJ)": 6.5, "CCSD(T)": 6.64}, {"member": "TaCl3(NEtMe)", "ωB97M-V": 6.97, "PBE0-D3(BJ)": 6.85, "r²SCAN-D4": 6.73, "B2GP-PLYP-D3(BJ)": 6.69}, {"member": "TaCl4(NEtMe)", "ωB97M-V": 9.69, "PBE0-D3(BJ)": 9.43, "r²SCAN-D4": 9.24, "B2GP-PLYP-D3(BJ)": 9.71}], "agreement": {"margin": 0.05, "all methods": {"on_each_member's_sign": {"agree": 3, "disagree": 0}, "on_each_pair's_order": {"agree": 3, "disagree": 0}}, "PBE0-D3(BJ) against ωB97M-V": {"on_each_member's_sign": {"agree": 3, "disagree": 0}, "on_each_pair's_order": {"agree": 3, "disagree": 0}, "mean_difference": -0.23, "mean_absolute_difference_as_percent_of_the_mean_size": 3.0, "mean_absolute_difference_in_changes_between_members_as_percent_of_their_mean_size": 6.3}, "r²SCAN-D4 against ωB97M-V": {"on_each_member's_sign": {"agree": 3, "disagree": 0}, "on_each_pair's_order": {"agree": 3, "disagree": 0}, "mean_difference": -0.327, "mean_absolute_difference_as_percent_of_the_mean_size": 4.2, "mean_absolute_difference_in_changes_between_members_as_percent_of_their_mean_size": 7.0}, "B2GP-PLYP-D3(BJ) against ωB97M-V": {"on_each_member's_sign": {"agree": 3, "disagree": 0}, "on_each_pair's_order": {"agree": 3, "disagree": 0}, "mean_difference": -0.147, "mean_absolute_difference_as_percent_of_the_mean_size": 2.1, "mean_absolute_difference_in_changes_between_members_as_percent_of_their_mean_size": 10.0}}}, {"quantity": "the adiabatic ionisation energy, in eV", "methods_and_checks": ["Single points in PySCF, in a triple-zeta basis with diffuse functions (quadruple zeta for CCSD(T)), on ωB97X-D3(BJ) structures, with a shared spin–orbit shift and, unless the value is vertical, zero-point energy. A member may never have been made. Each ion has the lowest form that any start reached. Other isomers weren't searched for, and may lie lower. The check that follows covers only the members that are marked as within it. On 23 measured adiabatic ionisation energies of transition metals' compounds (small oxides, carbonyls, Cp compounds and three monofluorides), ωB97M-V is off by a mean of 0.22 eV (2.9%), which passes the limit of 5% that was set beforehand, as do its trends."], "members": [{"member": "Ta(NEtMe)", "note": "Ta(NEtMe)⁺ has 1 new Ta–C contact at a bonding distance (2.58 Å) and 1 new Ta–H contact at a bonding distance (2.28 Å). So this value isn't comparable with an intact ion's. In the reference determinant of B2GP-PLYP-D3(BJ), Ta(NEtMe) is a mixture of spins (⟨S²⟩ is 2.19, against 2.00 for a pure triplet), which makes B2GP-PLYP-D3(BJ) less sure. The doublet of Ta(NEtMe)⁺ lies too close to its quartet to be sure of its spin.", "ωB97M-V": 6.56, "PBE0-D3(BJ)": 6.23, "r²SCAN-D4": 6.25, "B2GP-PLYP-D3(BJ)": 6.39, "CCSD(T)": 6.54}, {"member": "TaCl3(NEtMe)", "ωB97M-V": 6.44, "PBE0-D3(BJ)": 6.33, "r²SCAN-D4": 6.24, "B2GP-PLYP-D3(BJ)": 6.21}, {"member": "TaCl4(NEtMe)", "note": "In ωB97M-V the form found of TaCl4(NEtMe)⁺ lies 0.08 eV above TaCl4 and NEtMe⁺ (rearranged), so it's at best metastable, and a loose complex of those would be lower.", "ωB97M-V": 8.43, "PBE0-D3(BJ)": 8.25, "r²SCAN-D4": 8.14, "B2GP-PLYP-D3(BJ)": 8.45}], "agreement": {"margin": 0.05, "all methods": {"on_each_member's_sign": {"agree": 3, "disagree": 0}, "on_each_pair's_order": {"agree": 2, "disagree": 1}}, "PBE0-D3(BJ) against ωB97M-V": {"on_each_member's_sign": {"agree": 3, "disagree": 0}, "on_each_pair's_order": {"agree": 2, "disagree": 1}, "mean_difference": -0.207, "mean_absolute_difference_as_percent_of_the_mean_size": 2.9, "mean_absolute_difference_in_changes_between_members_as_percent_of_their_mean_size": 11.1}, "r²SCAN-D4 against ωB97M-V": {"on_each_member's_sign": {"agree": 3, "disagree": 0}, "on_each_pair's_order": {"agree": 2, "disagree": 0, "too_close_to_tell": 1}, "mean_difference": -0.267, "mean_absolute_difference_as_percent_of_the_mean_size": 3.7, "mean_absolute_difference_in_changes_between_members_as_percent_of_their_mean_size": 5.5}, "B2GP-PLYP-D3(BJ) against ωB97M-V": {"on_each_member's_sign": {"agree": 3, "disagree": 0}, "on_each_pair's_order": {"agree": 3, "disagree": 0}, "mean_difference": -0.127, "mean_absolute_difference_as_percent_of_the_mean_size": 2.0, "mean_absolute_difference_in_changes_between_members_as_percent_of_their_mean_size": 12.6}}}, {"quantity": "the adiabatic electron affinity, in eV", "methods_and_checks": ["Single points in PySCF, in a triple-zeta basis with diffuse functions (quadruple zeta for CCSD(T)), on ωB97X-D3(BJ) structures, with a shared spin–orbit shift and, unless the value is vertical, zero-point energy. A member may never have been made. Each ion has the lowest form that any start reached. Other isomers weren't searched for, and may lie lower. The check that follows covers only the members that are marked as within it. On 36 measured adiabatic electron affinities of transition metals' compounds (mostly oxides and carbonyls, with only two halides), ωB97M-V is off by a mean of 0.20 eV (9.8%), which passes the limit of 12% that was set beforehand, as do its trends."], "members": [{"member": "Ta(NEtMe)", "note": "In the reference determinant of B2GP-PLYP-D3(BJ), Ta(NEtMe) is a mixture of spins (⟨S²⟩ is 2.19, against 2.00 for a pure triplet), which makes B2GP-PLYP-D3(BJ) less sure.", "ωB97M-V": 0.17, "PBE0-D3(BJ)": 0.27, "r²SCAN-D4": 0.22, "B2GP-PLYP-D3(BJ)": 0.09, "CCSD(T)": 0.28}, {"member": "TaCl3(NEtMe)", "note": "The triplet of TaCl3(NEtMe)⁻ lies too close to its singlet to be sure of its spin. In ωB97M-V, TaCl3(NEtMe)⁻ is a mixture of spins (⟨S²⟩ is 0.37, against 0.00 for a pure singlet), and no energy is corrected for that.", "ωB97M-V": 1.13, "PBE0-D3(BJ)": 0.98, "r²SCAN-D4": 0.99, "B2GP-PLYP-D3(BJ)": 0.97}, {"member": "TaCl4(NEtMe)", "ωB97M-V": 2.12, "PBE0-D3(BJ)": 1.9, "r²SCAN-D4": 1.78, "B2GP-PLYP-D3(BJ)": 1.84}], "agreement": {"margin": 0.05, "all methods": {"on_each_member's_sign": {"agree": 3, "disagree": 0}, "on_each_pair's_order": {"agree": 3, "disagree": 0}}, "PBE0-D3(BJ) against ωB97M-V": {"on_each_member's_sign": {"agree": 3, "disagree": 0}, "on_each_pair's_order": {"agree": 3, "disagree": 0}, "mean_difference": -0.09, "mean_absolute_difference_as_percent_of_the_mean_size": 13.7, "mean_absolute_difference_in_changes_between_members_as_percent_of_their_mean_size": 16.4}, "r²SCAN-D4 against ωB97M-V": {"on_each_member's_sign": {"agree": 3, "disagree": 0}, "on_each_pair's_order": {"agree": 3, "disagree": 0}, "mean_difference": -0.143, "mean_absolute_difference_as_percent_of_the_mean_size": 15.5, "mean_absolute_difference_in_changes_between_members_as_percent_of_their_mean_size": 20.0}, "B2GP-PLYP-D3(BJ) against ωB97M-V": {"on_each_member's_sign": {"agree": 3, "disagree": 0}, "on_each_pair's_order": {"agree": 3, "disagree": 0}, "mean_difference": -0.173, "mean_absolute_difference_as_percent_of_the_mean_size": 15.2, "mean_absolute_difference_in_changes_between_members_as_percent_of_their_mean_size": 10.3}}}, {"quantity": "the peak of the total cross section for ionisation by electrons, in Å²", "methods_and_checks": ["The binary-encounter-Bethe (BEB) model, on PySCF's Hartree–Fock orbitals with its threshold moved to DFT's ionisation energy, or on G₀W₀'s levels from ωB97X-D3(BJ). Both have core potentials beyond Ne. On 1 measured peak cross section of a transition metal's compound, BEB on Hartree–Fock's levels is off by 0.30 Å² (2.0%), but that is too few to judge."], "members": [{"member": "Ta(NEtMe)", "note": "In the reference determinant of B2GP-PLYP-D3(BJ), Ta(NEtMe) is a mixture of spins (⟨S²⟩ is 2.19, against 2.00 for a pure triplet), which makes B2GP-PLYP-D3(BJ) less sure.", "BEB on Hartree–Fock's levels": 16.6, "BEB on G₀W₀'s levels": 19.2}, {"member": "TaCl3(NEtMe)", "BEB on Hartree–Fock's levels": 22.9, "BEB on G₀W₀'s levels": 26.5}, {"member": "TaCl4(NEtMe)", "BEB on Hartree–Fock's levels": 25.2, "BEB on G₀W₀'s levels": 29.3}], "agreement": {"BEB on G₀W₀'s levels against BEB on Hartree–Fock's levels": {"on_each_member's_sign": {"agree": 3, "disagree": 0}, "on_each_pair's_order": {"agree": 3, "disagree": 0}, "mean_difference": 3.43, "mean_absolute_difference_as_percent_of_the_mean_size": 15.9, "mean_absolute_difference_in_changes_between_members_as_percent_of_their_mean_size": 17.4}}}, {"quantity": "the mean static electronic polarisability, in Å³", "methods_and_checks": ["ωB97M-V without its VV10 term, in PySCF, with all electrons in x2c-TZVPPall and diffuse functions. The polarisability is the electronic part alone, from the dipole in small static fields. The check that follows covers only the members that are marked as within it. On 16 measured polarisabilities (of hydrides, halides, three metallocenes and OsO4), ωB97M-V is off by a mean of 0.31 Å³ (3.6%), which passes the limit of 6% that was set beforehand, as do its trends."], "members": [{"member": "Ta(NEtMe)", "note": "In the reference determinant of B2GP-PLYP-D3(BJ), Ta(NEtMe) is a mixture of spins (⟨S²⟩ is 2.19, against 2.00 for a pure triplet), which makes B2GP-PLYP-D3(BJ) less sure.", "ωB97M-V": 19.2}, {"member": "TaCl3(NEtMe)", "ωB97M-V": 19.7}, {"member": "TaCl4(NEtMe)", "ωB97M-V": 22.0}]}]}